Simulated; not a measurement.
{"formula": "InSn(BF4)F2", "space_group": "C2", "property": "Bader charges", "method": {"name": "r²SCAN+rVV10, with Bader's analysis of the density", "program": "our DFT code", "known_error": "In our tests on over 100 crystals, our DFT code's and VASP's mean charges of an element differed by 0.01 e in the median, and by about 0.3 e at most, in perchlorates, where our DFT code's match a calculation with all the electrons."}, "notes": ["Sites are numbered by element in the order of the structure's list, and are given only where an element's atoms differ by 0.05 e or more.", "A Bader charge is not an oxidation state: in a salt it's usually smaller, and in an alloy it also counts how the atoms share the space.", "Our own script averages the atoms' charges, and gives any maximum of the density on a bond between two like atoms of a non-metal or metalloid to those atoms.", "The values leave out spin–orbit coupling.", "The remaining notes are on the crystal's structure and ground state.", "The gap of a halide in r²SCAN+rVV10 is typically 25 to 35% too narrow, by our tests."], "caution": "The crystal's structure or ground state is in some doubt; see the notes after the results.", "structure": {"cell": {"a": 6.733, "b": 13.036, "c": 5.359, "beta": 132.34}, "sites": [["In", "2a", 0, 0, 0], ["Sn", "2b", 0, 0.7475, 0.5], ["B", "2b", 0, 0.2587, 0.5], ["F", "4c", -0.0763, 0.3192, 0.2341], ["F", "4c", 0.2184, 0.6313, 0.8378], ["F", "4c", 0.2159, 0.195, 0.6059]], "relaxed_in": "r²SCAN+rVV10", "starting_structure": "a calculated one from the Alexandria database"}, "values": {"mean_charges_e": {"In": 0.91, "Sn": 1.6, "B": 2.52, "F": -0.84}, "charges_of_unlike_sites_e": {"F1": -0.88, "F2": -0.78, "F3": -0.85}, "mean_basin_volumes_Å3": {"In": 36.6, "Sn": 25.4, "B": 1.0, "F": 15.6}}, "ground_state": {"method": "r²SCAN+rVV10", "program": "our DFT code", "energy_above_hull_meV_per_atom": 79, "magnetic_order": "none"}, "notes_on_the_results": {"notes": ["The basins leave out 10% of the cell, where the density is under 0.001 electrons per bohr³.", "The remaining notes are on the crystal's structure and ground state.", "The crystal's relaxation moved far from the starting structure."]}, "run_times": {"this_property": ["Our DFT code, r²SCAN+rVV10 single point with Bader charges (9 atoms, 216 k-points): 36 s on 4 vCPUs (AMD EPYC)."]}}